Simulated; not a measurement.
{"material": "amorphous Dy₁O₀.₉₁N₀.₃₉ on 4H-SiC", "family": "amorphous insulators on GaN and silicon carbide", "design": {"channel": "4H-SiC", "host": "Dy", "guest": null, "share": 0.4, "nitrogen": 0.3}, "what": "one periodic stack of amorphous Dy₁O₀.₉₁N₀.₃₉ and 4H-SiC(0001), with two interfaces", "formula": "Dy41C120H24N19O45Si120", "method": "Quenched from the melt with the learned potential PET-MAD, and partly relaxed in r²SCAN (our DFT code) with the channel's inner planes held. The barriers use this stack's line-up, HSE06 edges for the channel, and dielectric-dependent PBE0 edges for the vibrating glass. The channel is two mirrored halves, whose backs are capped with hydrogen and face each other across a gap.", "check_against_measurements": {"summary": "Barriers for holes were compared with 18 photoemission values from three groups, mostly of simple oxides on GaN. A change of insulator within one group's values was 0.63 eV off, against 1.03 eV for predicting no change, but among the metal oxides alone it was hardly better than predicting no change. Barriers for electrons failed the same check (1.6 eV off, no better than no change), and oxynitrides, the interface's own dipole and the other properties are unchecked.", "properties": {"barrier for holes": {"bar": "missed, with an error in a change of 0.63 eV, where 0.5 was allowed and predicting no change gives 1.03", "least_change_taken_as_resolved": "0.65 eV"}}, "failed": {"barrier for electrons": "an error in a change of 1.63 eV, against a bar of 0.50 and 1.60 for predicting no change"}}, "known_limit": "Against 12 measured cases on GaN and SiC, ten of this method's conduction edges were within about 0.8 eV, as often high as low. MgO's was about 3 eV too low, and that of an oxide of Al and Ti 1.5 eV too high. So a change in the barrier for electrons between insulators was no better than predicting none. Where our DFT code holds a lanthanide's 4f shell in the core, it uses pslibrary's PAW files with an added f projector. That projector was set by agreement with VASP, so a repeat in VASP isn't wholly independent.", "caveats": ["The learned potential treated Dy as Y. DFT has Dy with its 4f shell in the core, so the edges leave out any 4f levels.", "By our own rule, a cell is partly crystallised if its cations' strongest Bragg peak is over half a perfect crystal's. Glassy ones have 0.15 to 0.4 of it, and some lie between.", "The hybrid's gaps of these glasses can miss those of real films by about 2 eV either way. Silica's is 9.9 eV against a measured 8.9 (Afanas'ev and Stesmans, 2000), and MgO's barriers on GaN are 2.3 eV for holes and 0.1 for electrons, against a measured 1.2 and 2.8 (Supardan and colleagues, 2019)."], "quench_ps": 13.8, "partly_crystallised": false, "strongest_bragg_peak_of_the_cations": 0.273, "barriers_ev": {"electrons": -0.643, "holes": 0.729}, "r2scan_gap_at_one_k_point_ev": 1.087, "largest_force_left_ev_angstrom": 0.085, "structure_from_learned_potential": {"lattice_angstrom": [[9.228, 5.328, 0.0], [-9.228, 5.328, 0.0], [0.0, 0.0, 48.024]], "sites_fractional": [["Si", 0.0007, 0.5044, 0.5723], ["Si", 0.1671, 0.8365, 0.5729], ["Si", 0.9996, 0.9969, 0.5712], ["Si", 0.1611, 0.3338, 0.5718], ["Si", 0.3328, 0.669, 0.5667], ["Si", 0.3321, 0.1768, 0.571], ["Si", 0.5029, 0.5044, 0.5703], ["Si", 0.6657, 0.8425, 0.5712], ["Si", 0.4947, 0.005, 0.5705], ["Si", 0.6636, 0.3349, 0.5718], ["Si", 0.8283, 0.6675, 0.5715], ["Si", 0.8313, 0.1721, 0.573], ["C", 0.1663, 0.6703, 0.5573], ["C", 0.3299, 0.0059, 0.558], ["C", 0.1631, 0.1686, 0.5578], ["C", 0.3318, 0.4994, 0.5579], ["C", 0.4988, 0.839, 0.5573], ["C", 0.4999, 0.3375, 0.5572], ["C", 0.6656, 0.6737, 0.5577], ["C", 0.8344, 0.0044, 0.5584], ["C", 0.6639, 0.1682, 0.5579], ["C", 0.8316, 0.5022, 0.5584], ["C", 0.9984, 0.8312, 0.558], ["C", 0.9985, 0.3368, 0.5581], ["Si", 0.1662, 0.6673, 0.5181], ["Si", 0.3324, 0.0013, 0.5187], ["Si", 0.1656, 0.1668, 0.5186], ["Si", 0.3326, 0.4994, 0.5182], ["Si", 0.5001, 0.8345, 0.5179], ["Si", 0.5002, 0.3337, 0.5183], ["Si", 0.6671, 0.6682, 0.5185], ["Si", 0.8338, 0.001, 0.5189], ["Si", 0.6665, 0.1672, 0.5187], ["Si", 0.833, 0.5002, 0.519], ["Si", 0.9998, 0.8326, 0.5187], ["Si", 0.9993, 0.3336, 0.5189], ["C", 0.1667, 0.5, 0.5052], ["C", 0.3333, 0.8333, 0.5052], ["C", 0.1667, 1.0, 0.5052], ["C", 0.3333, 0.3333, 0.5052], ["C", 0.5, 0.6667, 0.5052], ["C", 0.5, 0.1667, 0.5052], ["C", 0.6667, 0.5, 0.5052], ["C", 0.8333, 0.8333, 0.5052], ["C", 0.6667, 1.0, 0.5052], ["C", 0.8333, 0.3333, 0.5052], ["C", 0.0, 0.6667, 0.5052], ["C", 0.0, 0.1667, 0.5052], ["Si", 0.1667, 0.5, 0.4658], ["Si", 0.3333, 0.8333, 0.4658], ["Si", 0.1667, 1.0, 0.4658], ["Si", 0.3333, 0.3333, 0.4658], ["Si", 0.5, 0.6667, 0.4658], ["Si", 0.5, 0.1667, 0.4658], ["Si", 0.6667, 0.5, 0.4658], ["Si", 0.8333, 0.8333, 0.4658], ["Si", 0.6667, 1.0, 0.4658], ["Si", 0.8333, 0.3333, 0.4658], ["Si", 0.0, 0.6667, 0.4658], ["Si", 0.0, 0.1667, 0.4658], ["C", 0.1667, 0.6667, 0.4526], ["C", 0.3333, 0.0, 0.4526], ["C", 0.1667, 0.1667, 0.4526], ["C", 0.3333, 0.5, 0.4526], ["C", 0.5, 0.8333, 0.4526], ["C", 0.5, 0.3333, 0.4526], ["C", 0.6667, 0.6667, 0.4526], ["C", 0.8333, 0.0, 0.4526], ["C", 0.6667, 0.1667, 0.4526], ["C", 0.8333, 0.5, 0.4526], ["C", 0.0, 0.8333, 0.4526], ["C", 0.0, 0.3333, 0.4526], ["Si", 0.1667, 0.6667, 0.4133], ["Si", 0.3333, 0.0, 0.4133], ["Si", 0.1667, 0.1667, 0.4133], ["Si", 0.3333, 0.5, 0.4133], ["Si", 0.5, 0.8333, 0.4133], ["Si", 0.5, 0.3333, 0.4133], ["Si", 0.6667, 0.6667, 0.4133], ["Si", 0.8333, 0.0, 0.4133], ["Si", 0.6667, 0.1667, 0.4133], ["Si", 0.8333, 0.5, 0.4133], ["Si", 0.0, 0.8333, 0.4133], ["Si", 0.0, 0.3333, 0.4133], ["C", 1.0, 0.5, 0.4004], ["C", 0.1667, 0.8333, 0.4004], ["C", 0.0, 0.0, 0.4004], ["C", 0.1667, 0.3333, 0.4004], ["C", 0.3333, 0.6667, 0.4004], ["C", 0.3333, 0.1667, 0.4004], ["C", 0.5, 0.5, 0.4004], ["C", 0.6667, 0.8333, 0.4004], ["C", 0.5, 1.0, 0.4004], ["C", 0.6667, 0.3333, 0.4004], ["C", 0.8333, 0.6667, 0.4004], ["C", 0.8333, 0.1667, 0.4004], ["Si", 1.0, 0.5, 0.3609], ["Si", 0.1667, 0.8333, 0.3609], ["Si", 0.0, 0.0, 0.3609], ["Si", 0.1667, 0.3333, 0.3609], ["Si", 0.3333, 0.6667, 0.3609], ["Si", 0.3333, 0.1667, 0.3609], ["Si", 0.5, 0.5, 0.3609], ["Si", 0.6667, 0.8333, 0.3609], ["Si", 0.5, 1.0, 0.3609], ["Si", 0.6667, 0.3333, 0.3609], ["Si", 0.8333, 0.6667, 0.3609], ["Si", 0.8333, 0.1667, 0.3609], ["C", 0.1667, 0.6667, 0.3478], ["C", 0.3333, 0.0, 0.3478], ["C", 0.1667, 0.1667, 0.3478], ["C", 0.3333, 0.5, 0.3478], ["C", 0.5, 0.8333, 0.3478], ["C", 0.5, 0.3333, 0.3478], ["C", 0.6667, 0.6667, 0.3478], ["C", 0.8333, 0.0, 0.3478], ["C", 0.6667, 0.1667, 0.3478], ["C", 0.8333, 0.5, 0.3478], ["C", 0.0, 0.8333, 0.3478], ["C", 0.0, 0.3333, 0.3478], ["H", 0.1667, 0.6667, 0.3255], ["H", 0.3333, 0.0, 0.3255], ["H", 0.1667, 0.1667, 0.3255], ["H", 0.3333, 0.5, 0.3255], ["H", 0.5, 0.8333, 0.3255], ["H", 0.5, 0.3333, 0.3255], ["H", 0.6667, 0.6667, 0.3255], ["H", 0.8333, 0.0, 0.3255], ["H", 0.6667, 0.1667, 0.3255], ["H", 0.8333, 0.5, 0.3255], ["H", 0.0, 0.8333, 0.3255], ["H", 0.0, 0.3333, 0.3255], ["Si", 0.9998, 0.5046, 0.999], ["Si", 0.178, 0.8447, 0.9954], ["Si", 0.0038, 0.0016, 0.9997], ["Si", 0.1645, 0.3364, 0.9979], ["Si", 0.3296, 0.6703, 0.9993], ["Si", 0.335, 0.1745, 0.0012], ["Si", 0.501, 0.5023, 0.9997], ["Si", 0.6636, 0.8294, 0.9987], ["Si", 0.5024, 0.0008, 0.0072], ["Si", 0.6648, 0.3287, 0.0015], ["Si", 0.8322, 0.6678, 0.9981], ["Si", 0.8284, 0.1587, 0.9971], ["C", 0.1662, 0.6723, 0.0123], ["C", 0.337, 0.0068, 0.0133], ["C", 0.1671, 0.1708, 0.013], ["C", 0.3328, 0.5026, 0.0122], ["C", 0.4994, 0.8324, 0.0134], ["C", 0.5016, 0.337, 0.0138], ["C", 0.6657, 0.6669, 0.0131], ["C", 0.8327, 0.9967, 0.0122], ["C", 0.6699, 0.1663, 0.0144], ["C", 0.8312, 0.4993, 0.0127], ["C", 0.0048, 0.835, 0.0116], ["C", 0.9963, 0.3328, 0.0115], ["Si", 0.1658, 0.6676, 0.0516], ["Si", 0.3326, 0.0005, 0.053], ["Si", 0.1663, 0.1677, 0.0522], ["Si", 0.3326, 0.5002, 0.0517], ["Si", 0.5, 0.8324, 0.0531], ["Si", 0.5004, 0.3347, 0.0528], ["Si", 0.667, 0.6669, 0.0521], ["Si", 0.8336, 0.9993, 0.0517], ["Si", 0.6684, 0.1673, 0.0534], ["Si", 0.8334, 0.5004, 0.052], ["Si", 0.0009, 0.833, 0.0512], ["Si", 0.9994, 0.3331, 0.0513], ["C", 0.1667, 0.5, 0.0654], ["C", 0.3333, 0.8333, 0.0654], ["C", 0.1667, 1.0, 0.0654], ["C", 0.3333, 0.3333, 0.0654], ["C", 0.5, 0.6667, 0.0654], ["C", 0.5, 0.1667, 0.0654], ["C", 0.6667, 0.5, 0.0654], ["C", 0.8333, 0.8333, 0.0654], ["C", 0.6667, 1.0, 0.0654], ["C", 0.8333, 0.3333, 0.0654], ["C", 0.0, 0.6667, 0.0654], ["C", 0.0, 0.1667, 0.0654], ["Si", 0.1667, 0.5, 0.1049], ["Si", 0.3333, 0.8333, 0.1049], ["Si", 0.1667, 1.0, 0.1049], ["Si", 0.3333, 0.3333, 0.1049], ["Si", 0.5, 0.6667, 0.1049], ["Si", 0.5, 0.1667, 0.1049], ["Si", 0.6667, 0.5, 0.1049], ["Si", 0.8333, 0.8333, 0.1049], ["Si", 0.6667, 1.0, 0.1049], ["Si", 0.8333, 0.3333, 0.1049], ["Si", 0.0, 0.6667, 0.1049], ["Si", 0.0, 0.1667, 0.1049], ["C", 0.1667, 0.6667, 0.118], ["C", 0.3333, 0.0, 0.118], ["C", 0.1667, 0.1667, 0.118], ["C", 0.3333, 0.5, 0.118], ["C", 0.5, 0.8333, 0.118], ["C", 0.5, 0.3333, 0.118], ["C", 0.6667, 0.6667, 0.118], ["C", 0.8333, 0.0, 0.118], ["C", 0.6667, 0.1667, 0.118], ["C", 0.8333, 0.5, 0.118], ["C", 0.0, 0.8333, 0.118], ["C", 0.0, 0.3333, 0.118], ["Si", 0.1667, 0.6667, 0.1573], ["Si", 0.3333, 0.0, 0.1573], ["Si", 0.1667, 0.1667, 0.1573], ["Si", 0.3333, 0.5, 0.1573], ["Si", 0.5, 0.8333, 0.1573], ["Si", 0.5, 0.3333, 0.1573], ["Si", 0.6667, 0.6667, 0.1573], ["Si", 0.8333, 0.0, 0.1573], ["Si", 0.6667, 0.1667, 0.1573], ["Si", 0.8333, 0.5, 0.1573], ["Si", 0.0, 0.8333, 0.1573], ["Si", 0.0, 0.3333, 0.1573], ["C", 1.0, 0.5, 0.1703], ["C", 0.1667, 0.8333, 0.1703], ["C", 0.0, 0.0, 0.1703], ["C", 0.1667, 0.3333, 0.1703], ["C", 0.3333, 0.6667, 0.1703], ["C", 0.3333, 0.1667, 0.1703], ["C", 0.5, 0.5, 0.1703], ["C", 0.6667, 0.8333, 0.1703], ["C", 0.5, 1.0, 0.1703], ["C", 0.6667, 0.3333, 0.1703], ["C", 0.8333, 0.6667, 0.1703], ["C", 0.8333, 0.1667, 0.1703], ["Si", 1.0, 0.5, 0.2097], ["Si", 0.1667, 0.8333, 0.2097], ["Si", 0.0, 0.0, 0.2097], ["Si", 0.1667, 0.3333, 0.2097], ["Si", 0.3333, 0.6667, 0.2097], ["Si", 0.3333, 0.1667, 0.2097], ["Si", 0.5, 0.5, 0.2097], ["Si", 0.6667, 0.8333, 0.2097], ["Si", 0.5, 1.0, 0.2097], ["Si", 0.6667, 0.3333, 0.2097], ["Si", 0.8333, 0.6667, 0.2097], ["Si", 0.8333, 0.1667, 0.2097], ["C", 0.1667, 0.6667, 0.2228], ["C", 0.3333, 0.0, 0.2228], ["C", 0.1667, 0.1667, 0.2228], ["C", 0.3333, 0.5, 0.2228], ["C", 0.5, 0.8333, 0.2228], ["C", 0.5, 0.3333, 0.2228], ["C", 0.6667, 0.6667, 0.2228], ["C", 0.8333, 0.0, 0.2228], ["C", 0.6667, 0.1667, 0.2228], ["C", 0.8333, 0.5, 0.2228], ["C", 0.0, 0.8333, 0.2228], ["C", 0.0, 0.3333, 0.2228], ["H", 0.1667, 0.6667, 0.2451], ["H", 0.3333, 0.0, 0.2451], ["H", 0.1667, 0.1667, 0.2451], ["H", 0.3333, 0.5, 0.2451], ["H", 0.5, 0.8333, 0.2451], ["H", 0.5, 0.3333, 0.2451], ["H", 0.6667, 0.6667, 0.2451], ["H", 0.8333, 0.0, 0.2451], ["H", 0.6667, 0.1667, 0.2451], ["H", 0.8333, 0.5, 0.2451], ["H", 0.0, 0.8333, 0.2451], ["H", 0.0, 0.3333, 0.2451], ["N", 0.857, 0.8849, 0.6625], ["Dy", 0.0743, 0.6632, 0.6963], ["O", 0.5785, 0.1312, 0.8156], ["O", 0.333, 0.6828, 0.9659], ["Dy", 0.7361, 0.6297, 0.6998], ["N", 0.6181, 0.0821, 0.7195], ["Dy", 0.5836, 0.0758, 0.7652], ["Dy", 0.9596, 0.3201, 0.9403], ["O", 0.9308, 0.757, 0.8381], ["O", 0.95, 0.4303, 0.7175], ["N", 0.016, 0.5179, 0.6073], ["Dy", 0.9808, 0.1291, 0.6327], ["N", 0.2264, 0.1971, 0.8455], ["N", 0.8375, 0.2044, 0.6672], ["N", 0.8491, 0.5062, 0.908], ["O", 0.8099, 0.6686, 0.6056], ["Dy", 0.1872, 0.1825, 0.9359], ["Dy", 0.4482, 0.0815, 0.9466], ["Dy", 0.4159, 0.6551, 0.6852], ["Dy", 0.2961, 0.6533, 0.7618], ["N", 0.8278, 0.1778, 0.6081], ["O", 0.1599, 0.918, 0.8034], ["O", 0.912, 0.8243, 0.9099], ["N", 0.1644, 0.2234, 0.6651], ["Dy", 0.0757, 0.6786, 0.8113], ["O", 0.5339, 0.8751, 0.6714], ["Dy", 0.423, 0.294, 0.7473], ["Dy", 0.2759, 0.403, 0.8101], ["O", 0.9665, 0.1197, 0.7176], ["O", 0.4812, 0.001, 0.6048], ["Dy", 0.9891, 0.9788, 0.8187], ["Dy", 0.0841, 0.0134, 0.6912], ["O", 0.3845, 0.0865, 0.7681], ["Dy", 0.3682, 0.1195, 0.8136], ["Dy", 0.9823, 0.7876, 0.636], ["O", 0.8244, 0.2398, 0.7716], ["O", 0.1629, 0.3296, 0.6061], ["O", 0.7673, 0.9651, 0.8224], ["O", 0.6585, 0.452, 0.8593], ["N", 0.2647, 0.3782, 0.9028], ["Dy", 0.7466, 0.983, 0.6958], ["Dy", 0.6527, 0.5083, 0.8137], ["N", 0.6367, 0.6716, 0.7908], ["O", 0.3979, 0.6181, 0.6394], ["Dy", 0.0084, 0.7097, 0.9389], ["O", 0.3417, 0.1821, 0.9671], ["O", 0.3022, 0.7458, 0.7167], ["Dy", 0.8606, 0.4662, 0.7564], ["Dy", 0.0704, 0.2451, 0.8741], ["N", 0.8065, 0.1378, 0.9622], ["Dy", 0.6401, 0.032, 0.6352], ["N", 0.5046, 0.2379, 0.91], ["O", 0.8795, 0.2703, 0.8624], ["N", 0.8212, 0.6597, 0.9633], ["Dy", 0.22, 0.6593, 0.6273], ["Dy", 0.1337, 0.9121, 0.7562], ["Dy", 0.8359, 0.382, 0.6321], ["O", 0.9684, 0.7783, 0.7209], ["Dy", 0.3413, 0.3808, 0.6356], ["O", 0.8532, 0.4991, 0.8016], ["Dy", 0.8114, 0.1911, 0.8197], ["O", 0.6534, 0.8564, 0.6052], ["O", 0.5257, 0.8508, 0.7728], ["O", 0.0363, 0.2279, 0.8077], ["O", 0.9709, 0.9814, 0.7715], ["O", 0.5099, 0.5084, 0.6039], ["Dy", 0.7121, 0.3125, 0.8828], ["Dy", 0.8311, 0.9368, 0.9393], ["O", 0.441, 0.3351, 0.7942], ["O", 0.546, 0.5463, 0.6716], ["O", 0.0167, 0.0133, 0.9654], ["O", 0.0046, 0.9825, 0.6051], ["Dy", 0.7218, 0.8301, 0.7607], ["N", 0.1776, 0.837, 0.6081], ["N", 0.6549, 0.4192, 0.7308], ["O", 0.2407, 0.4027, 0.7596], ["O", 0.1696, 0.5508, 0.6718], ["O", 0.6587, 0.3321, 0.6054], ["O", 0.9996, 0.5129, 0.9648], ["O", 0.8684, 0.5687, 0.6675], ["Dy", 0.4153, 0.3574, 0.8729], ["O", 0.9781, 0.1405, 0.9135], ["N", 0.2161, 0.8765, 0.9605], ["O", 0.4984, 0.4941, 0.9651], ["Dy", 0.3486, 0.533, 0.9411], ["O", 0.0959, 0.6809, 0.7648], ["Dy", 0.838, 0.6676, 0.8775], ["Dy", 0.6591, 0.4553, 0.9406], ["Dy", 0.0124, 0.2113, 0.7609], ["O", 0.6409, 0.293, 0.9679], ["O", 0.3338, 0.199, 0.6051], ["Dy", 0.6411, 0.6916, 0.633], ["Dy", 0.0464, 0.3227, 0.6893], ["O", 0.2643, 0.0829, 0.7219], ["O", 0.6392, 0.7579, 0.7178], ["O", 0.521, 0.1342, 0.6626], ["O", 0.6452, 0.8169, 0.9653], ["N", 0.1655, 0.3418, 0.962], ["N", 0.2692, 0.6252, 0.8076], ["Dy", 0.4018, 0.9707, 0.6971], ["Dy", 0.708, 0.2827, 0.6963], ["N", 0.182, 0.8801, 0.6686], ["Dy", 0.5288, 0.7541, 0.8179], ["Dy", 0.33, 0.0382, 0.6321], ["O", 0.4665, 0.5368, 0.8398]]}, "structure_after_r2scan": {"lattice_angstrom": [[9.228, 5.328, 0.0], [-9.228, 5.328, 0.0], [0.0, 0.0, 48.024]], "sites_fractional": [["Si", 0.9997, 0.5017, 0.5732], ["Si", 0.1712, 0.8355, 0.5724], ["Si", 0.9998, 0.9923, 0.5705], ["Si", 0.1589, 0.3277, 0.572], ["Si", 0.3328, 0.6659, 0.5629], ["Si", 0.3331, 0.1725, 0.5709], ["Si", 0.5031, 0.5001, 0.5701], ["Si", 0.6663, 0.8371, 0.5709], ["Si", 0.4966, 0.0041, 0.5704], ["Si", 0.6647, 0.3321, 0.5719], ["Si", 0.8267, 0.6628, 0.5708], ["Si", 0.8312, 0.1673, 0.573], ["C", 0.1663, 0.6669, 0.5577], ["C", 0.332, 0.004, 0.5577], ["C", 0.1637, 0.1652, 0.5579], ["C", 0.3309, 0.4963, 0.5585], ["C", 0.4991, 0.836, 0.5576], ["C", 0.5003, 0.3342, 0.5573], ["C", 0.6645, 0.6696, 0.5574], ["C", 0.8344, 0.0005, 0.5584], ["C", 0.6653, 0.1659, 0.5579], ["C", 0.8321, 0.4992, 0.5584], ["C", 0.9992, 0.8272, 0.5579], ["C", 0.9982, 0.3345, 0.5587], ["Si", 0.1655, 0.6664, 0.5177], ["Si", 0.3329, 0.0015, 0.5185], ["Si", 0.1655, 0.166, 0.5186], ["Si", 0.3323, 0.4982, 0.5177], ["Si", 0.5006, 0.8346, 0.5174], ["Si", 0.5007, 0.3331, 0.5183], ["Si", 0.6671, 0.6674, 0.5183], ["Si", 0.834, 0.0003, 0.5189], ["Si", 0.6666, 0.1671, 0.5188], ["Si", 0.833, 0.4993, 0.519], ["Si", 0.0, 0.8321, 0.5186], ["Si", 0.9988, 0.3329, 0.5192], ["C", 0.1667, 0.5, 0.5052], ["C", 0.3333, 0.8333, 0.5052], ["C", 0.1667, 1.0, 0.5052], ["C", 0.3333, 0.3333, 0.5052], ["C", 0.5, 0.6667, 0.5052], ["C", 0.5, 0.1667, 0.5052], ["C", 0.6667, 0.5, 0.5052], ["C", 0.8333, 0.8333, 0.5052], ["C", 0.6667, 1.0, 0.5052], ["C", 0.8333, 0.3333, 0.5052], ["C", 0.0, 0.6667, 0.5052], ["C", 0.0, 0.1667, 0.5052], ["Si", 0.1667, 0.5, 0.4658], ["Si", 0.3333, 0.8333, 0.4658], ["Si", 0.1667, 1.0, 0.4658], ["Si", 0.3333, 0.3333, 0.4658], ["Si", 0.5, 0.6667, 0.4658], ["Si", 0.5, 0.1667, 0.4658], ["Si", 0.6667, 0.5, 0.4658], ["Si", 0.8333, 0.8333, 0.4658], ["Si", 0.6667, 1.0, 0.4658], ["Si", 0.8333, 0.3333, 0.4658], ["Si", 0.0, 0.6667, 0.4658], ["Si", 0.0, 0.1667, 0.4658], ["C", 0.1667, 0.6667, 0.4526], ["C", 0.3333, 0.0, 0.4526], ["C", 0.1667, 0.1667, 0.4526], ["C", 0.3333, 0.5, 0.4526], ["C", 0.5, 0.8333, 0.4526], ["C", 0.5, 0.3333, 0.4526], ["C", 0.6667, 0.6667, 0.4526], ["C", 0.8333, 0.0, 0.4526], ["C", 0.6667, 0.1667, 0.4526], ["C", 0.8333, 0.5, 0.4526], ["C", 0.0, 0.8333, 0.4526], ["C", 0.0, 0.3333, 0.4526], ["Si", 0.1667, 0.6667, 0.4133], ["Si", 0.3333, 0.0, 0.4133], ["Si", 0.1667, 0.1667, 0.4133], ["Si", 0.3333, 0.5, 0.4133], ["Si", 0.5, 0.8333, 0.4133], ["Si", 0.5, 0.3333, 0.4133], ["Si", 0.6667, 0.6667, 0.4133], ["Si", 0.8333, 0.0, 0.4133], ["Si", 0.6667, 0.1667, 0.4133], ["Si", 0.8333, 0.5, 0.4133], ["Si", 0.0, 0.8333, 0.4133], ["Si", 0.0, 0.3333, 0.4133], ["C", 1.0, 0.5, 0.4004], ["C", 0.1667, 0.8333, 0.4004], ["C", 0.0, 0.0, 0.4004], ["C", 0.1667, 0.3333, 0.4004], ["C", 0.3333, 0.6667, 0.4004], ["C", 0.3333, 0.1667, 0.4004], ["C", 0.5, 0.5, 0.4004], ["C", 0.6667, 0.8333, 0.4004], ["C", 0.5, 1.0, 0.4004], ["C", 0.6667, 0.3333, 0.4004], ["C", 0.8333, 0.6667, 0.4004], ["C", 0.8333, 0.1667, 0.4004], ["Si", 1.0, 0.5, 0.3609], ["Si", 0.1667, 0.8333, 0.3609], ["Si", 0.0, 0.0, 0.3609], ["Si", 0.1667, 0.3333, 0.3609], ["Si", 0.3333, 0.6667, 0.3609], ["Si", 0.3333, 0.1667, 0.3609], ["Si", 0.5, 0.5, 0.3609], ["Si", 0.6667, 0.8333, 0.3609], ["Si", 0.5, 1.0, 0.3609], ["Si", 0.6667, 0.3333, 0.3609], ["Si", 0.8333, 0.6667, 0.3609], ["Si", 0.8333, 0.1667, 0.3609], ["C", 0.1667, 0.6667, 0.3478], ["C", 0.3333, 0.0, 0.3478], ["C", 0.1667, 0.1667, 0.3478], ["C", 0.3333, 0.5, 0.3478], ["C", 0.5, 0.8333, 0.3478], ["C", 0.5, 0.3333, 0.3478], ["C", 0.6667, 0.6667, 0.3478], ["C", 0.8333, 0.0, 0.3478], ["C", 0.6667, 0.1667, 0.3478], ["C", 0.8333, 0.5, 0.3478], ["C", 0.0, 0.8333, 0.3478], ["C", 0.0, 0.3333, 0.3478], ["H", 0.1667, 0.6667, 0.3255], ["H", 0.3333, 0.0, 0.3255], ["H", 0.1667, 0.1667, 0.3255], ["H", 0.3333, 0.5, 0.3255], ["H", 0.5, 0.8333, 0.3255], ["H", 0.5, 0.3333, 0.3255], ["H", 0.6667, 0.6667, 0.3255], ["H", 0.8333, 0.0, 0.3255], ["H", 0.6667, 0.1667, 0.3255], ["H", 0.8333, 0.5, 0.3255], ["H", 0.0, 0.8333, 0.3255], ["H", 0.0, 0.3333, 0.3255], ["Si", 0.0, 0.5006, 0.9993], ["Si", 0.178, 0.8422, 0.9958], ["Si", 0.003, 0.999, 0.0], ["Si", 0.165, 0.3334, 0.9979], ["Si", 0.3293, 0.6668, 0.9987], ["Si", 0.336, 0.1727, 0.0012], ["Si", 0.5026, 0.5004, 0.9998], ["Si", 0.6644, 0.8283, 0.9986], ["Si", 0.5012, 0.9982, 0.0089], ["Si", 0.665, 0.3289, 0.002], ["Si", 0.8341, 0.6669, 0.9982], ["Si", 0.8269, 0.1566, 0.9967], ["C", 0.1665, 0.6693, 0.0121], ["C", 0.3363, 0.0044, 0.0135], ["C", 0.1673, 0.1683, 0.0128], ["C", 0.3338, 0.5004, 0.0118], ["C", 0.4989, 0.83, 0.013], ["C", 0.5017, 0.3355, 0.014], ["C", 0.667, 0.6658, 0.0128], ["C", 0.8325, 0.9958, 0.0121], ["C", 0.6689, 0.1648, 0.0142], ["C", 0.8326, 0.4983, 0.0127], ["C", 0.0047, 0.8335, 0.0118], ["C", 0.9967, 0.3302, 0.0114], ["Si", 0.1658, 0.6669, 0.0515], ["Si", 0.3326, 0.0003, 0.0533], ["Si", 0.1665, 0.1675, 0.0521], ["Si", 0.3327, 0.4997, 0.0516], ["Si", 0.4998, 0.8316, 0.0531], ["Si", 0.5002, 0.3347, 0.0528], ["Si", 0.6674, 0.6668, 0.0519], ["Si", 0.8336, 0.9991, 0.0516], ["Si", 0.6682, 0.167, 0.0536], ["Si", 0.8335, 0.5004, 0.052], ["Si", 0.0007, 0.8325, 0.0513], ["Si", 0.9995, 0.3322, 0.0513], ["C", 0.1667, 0.5, 0.0654], ["C", 0.3333, 0.8333, 0.0654], ["C", 0.1667, 1.0, 0.0654], ["C", 0.3333, 0.3333, 0.0654], ["C", 0.5, 0.6667, 0.0654], ["C", 0.5, 0.1667, 0.0654], ["C", 0.6667, 0.5, 0.0654], ["C", 0.8333, 0.8333, 0.0654], ["C", 0.6667, 1.0, 0.0654], ["C", 0.8333, 0.3333, 0.0654], ["C", 0.0, 0.6667, 0.0654], ["C", 0.0, 0.1667, 0.0654], ["Si", 0.1667, 0.5, 0.1049], ["Si", 0.3333, 0.8333, 0.1049], ["Si", 0.1667, 1.0, 0.1049], ["Si", 0.3333, 0.3333, 0.1049], ["Si", 0.5, 0.6667, 0.1049], ["Si", 0.5, 0.1667, 0.1049], ["Si", 0.6667, 0.5, 0.1049], ["Si", 0.8333, 0.8333, 0.1049], ["Si", 0.6667, 1.0, 0.1049], ["Si", 0.8333, 0.3333, 0.1049], ["Si", 0.0, 0.6667, 0.1049], ["Si", 0.0, 0.1667, 0.1049], ["C", 0.1667, 0.6667, 0.118], ["C", 0.3333, 0.0, 0.118], ["C", 0.1667, 0.1667, 0.118], ["C", 0.3333, 0.5, 0.118], ["C", 0.5, 0.8333, 0.118], ["C", 0.5, 0.3333, 0.118], ["C", 0.6667, 0.6667, 0.118], ["C", 0.8333, 0.0, 0.118], ["C", 0.6667, 0.1667, 0.118], ["C", 0.8333, 0.5, 0.118], ["C", 0.0, 0.8333, 0.118], ["C", 0.0, 0.3333, 0.118], ["Si", 0.1667, 0.6667, 0.1573], ["Si", 0.3333, 0.0, 0.1573], ["Si", 0.1667, 0.1667, 0.1573], ["Si", 0.3333, 0.5, 0.1573], ["Si", 0.5, 0.8333, 0.1573], ["Si", 0.5, 0.3333, 0.1573], ["Si", 0.6667, 0.6667, 0.1573], ["Si", 0.8333, 0.0, 0.1573], ["Si", 0.6667, 0.1667, 0.1573], ["Si", 0.8333, 0.5, 0.1573], ["Si", 0.0, 0.8333, 0.1573], ["Si", 0.0, 0.3333, 0.1573], ["C", 1.0, 0.5, 0.1703], ["C", 0.1667, 0.8333, 0.1703], ["C", 0.0, 0.0, 0.1703], ["C", 0.1667, 0.3333, 0.1703], ["C", 0.3333, 0.6667, 0.1703], ["C", 0.3333, 0.1667, 0.1703], ["C", 0.5, 0.5, 0.1703], ["C", 0.6667, 0.8333, 0.1703], ["C", 0.5, 1.0, 0.1703], ["C", 0.6667, 0.3333, 0.1703], ["C", 0.8333, 0.6667, 0.1703], ["C", 0.8333, 0.1667, 0.1703], ["Si", 1.0, 0.5, 0.2097], ["Si", 0.1667, 0.8333, 0.2097], ["Si", 0.0, 0.0, 0.2097], ["Si", 0.1667, 0.3333, 0.2097], ["Si", 0.3333, 0.6667, 0.2097], ["Si", 0.3333, 0.1667, 0.2097], ["Si", 0.5, 0.5, 0.2097], ["Si", 0.6667, 0.8333, 0.2097], ["Si", 0.5, 1.0, 0.2097], ["Si", 0.6667, 0.3333, 0.2097], ["Si", 0.8333, 0.6667, 0.2097], ["Si", 0.8333, 0.1667, 0.2097], ["C", 0.1667, 0.6667, 0.2228], ["C", 0.3333, 0.0, 0.2228], ["C", 0.1667, 0.1667, 0.2228], ["C", 0.3333, 0.5, 0.2228], ["C", 0.5, 0.8333, 0.2228], ["C", 0.5, 0.3333, 0.2228], ["C", 0.6667, 0.6667, 0.2228], ["C", 0.8333, 0.0, 0.2228], ["C", 0.6667, 0.1667, 0.2228], ["C", 0.8333, 0.5, 0.2228], ["C", 0.0, 0.8333, 0.2228], ["C", 0.0, 0.3333, 0.2228], ["H", 0.1667, 0.6667, 0.2451], ["H", 0.3333, 0.0, 0.2451], ["H", 0.1667, 0.1667, 0.2451], ["H", 0.3333, 0.5, 0.2451], ["H", 0.5, 0.8333, 0.2451], ["H", 0.5, 0.3333, 0.2451], ["H", 0.6667, 0.6667, 0.2451], ["H", 0.8333, 0.0, 0.2451], ["H", 0.6667, 0.1667, 0.2451], ["H", 0.8333, 0.5, 0.2451], ["H", 0.0, 0.8333, 0.2451], ["H", 0.0, 0.3333, 0.2451], ["N", 0.8597, 0.8555, 0.6616], ["Dy", 0.0623, 0.6175, 0.6981], ["O", 0.5758, 0.0829, 0.8138], ["O", 0.3316, 0.6727, 0.9651], ["Dy", 0.7163, 0.5695, 0.6983], ["N", 0.6125, 0.0374, 0.7193], ["Dy", 0.584, 0.0167, 0.765], ["Dy", 0.9603, 0.3136, 0.9394], ["O", 0.9556, 0.7035, 0.8389], ["O", 0.953, 0.383, 0.7199], ["N", 0.0144, 0.5197, 0.6086], ["Dy", 0.9825, 0.1166, 0.632], ["N", 0.2583, 0.1914, 0.846], ["N", 0.8386, 0.168, 0.6678], ["N", 0.8631, 0.4755, 0.9093], ["O", 0.8036, 0.6598, 0.605], ["Dy", 0.1873, 0.1715, 0.9368], ["Dy", 0.4635, 0.0849, 0.9479], ["Dy", 0.4123, 0.6246, 0.6851], ["Dy", 0.3014, 0.6044, 0.7603], ["N", 0.8277, 0.1674, 0.6084], ["O", 0.158, 0.8725, 0.8018], ["O", 0.9007, 0.7879, 0.909], ["N", 0.1657, 0.1868, 0.6646], ["Dy", 0.0849, 0.6313, 0.8103], ["O", 0.5396, 0.8395, 0.6692], ["Dy", 0.42, 0.244, 0.7472], ["Dy", 0.2845, 0.3618, 0.8104], ["O", 0.9639, 0.0741, 0.717], ["O", 0.4873, 0.0009, 0.6047], ["Dy", 0.9402, 0.8778, 0.815], ["Dy", 0.0774, 0.9776, 0.6901], ["O", 0.3867, 0.0402, 0.7675], ["Dy", 0.3681, 0.0781, 0.8129], ["Dy", 0.9853, 0.7796, 0.6318], ["O", 0.8186, 0.1879, 0.7709], ["O", 0.1589, 0.317, 0.6063], ["O", 0.7666, 0.9308, 0.8268], ["O", 0.6731, 0.4224, 0.8597], ["N", 0.2708, 0.3604, 0.9022], ["Dy", 0.742, 0.9426, 0.6952], ["Dy", 0.6656, 0.4684, 0.8143], ["N", 0.7343, 0.6831, 0.7958], ["O", 0.384, 0.6001, 0.6382], ["Dy", 0.0183, 0.6962, 0.9401], ["O", 0.3475, 0.1798, 0.9671], ["O", 0.2987, 0.7111, 0.7167], ["Dy", 0.856, 0.4152, 0.7571], ["Dy", 0.0762, 0.215, 0.8735], ["N", 0.8016, 0.1367, 0.9617], ["Dy", 0.6387, 0.0104, 0.635], ["N", 0.5159, 0.2258, 0.9107], ["O", 0.8854, 0.2415, 0.8624], ["N", 0.83, 0.6622, 0.9628], ["Dy", 0.2109, 0.6523, 0.6331], ["Dy", 0.1359, 0.8656, 0.7559], ["Dy", 0.8348, 0.362, 0.6322], ["O", 0.9315, 0.7253, 0.7248], ["Dy", 0.3409, 0.3657, 0.6349], ["O", 0.8608, 0.4413, 0.8028], ["Dy", 0.8166, 0.1592, 0.8199], ["O", 0.6518, 0.8454, 0.605], ["O", 0.5512, 0.7926, 0.7702], ["O", 0.0403, 0.1997, 0.8071], ["O", 0.9778, 0.9458, 0.7694], ["O", 0.5071, 0.5005, 0.6037], ["Dy", 0.7214, 0.2836, 0.8845], ["Dy", 0.8348, 0.9086, 0.9387], ["O", 0.4512, 0.2993, 0.7925], ["O", 0.5323, 0.5109, 0.6685], ["O", 0.0147, 0.0071, 0.9657], ["O", 0.0036, 0.9712, 0.6044], ["Dy", 0.7576, 0.7723, 0.7545], ["N", 0.1882, 0.835, 0.6075], ["N", 0.6497, 0.377, 0.731], ["O", 0.2487, 0.3595, 0.7579], ["O", 0.1577, 0.5123, 0.673], ["O", 0.6636, 0.3293, 0.6056], ["O", 0.9991, 0.5038, 0.9649], ["O", 0.8452, 0.4943, 0.6731], ["Dy", 0.4304, 0.3414, 0.8738], ["O", 0.9816, 0.1172, 0.9131], ["N", 0.2175, 0.8738, 0.961], ["O", 0.5043, 0.4905, 0.9649], ["Dy", 0.3508, 0.5211, 0.9409], ["O", 0.0945, 0.6315, 0.7637], ["Dy", 0.8546, 0.6299, 0.8779], ["Dy", 0.6664, 0.4555, 0.9404], ["Dy", 0.0147, 0.172, 0.7613], ["O", 0.6434, 0.2969, 0.9683], ["O", 0.3357, 0.1886, 0.6052], ["Dy", 0.6365, 0.6793, 0.633], ["Dy", 0.0458, 0.2836, 0.6906], ["O", 0.2604, 0.0272, 0.7205], ["O", 0.6257, 0.7077, 0.7147], ["O", 0.5207, 0.1025, 0.6634], ["O", 0.6485, 0.815, 0.965], ["N", 0.1664, 0.3355, 0.9617], ["N", 0.2849, 0.589, 0.8056], ["Dy", 0.3943, 0.9347, 0.6975], ["Dy", 0.7087, 0.2435, 0.6963], ["N", 0.1737, 0.8244, 0.6675], ["Dy", 0.5593, 0.7262, 0.8147], ["Dy", 0.3351, 0.0293, 0.6324], ["O", 0.4932, 0.511, 0.8355]]}, "definitions": "The barrier for holes is the channel's valence edge less the insulator's, and that for electrons is the insulator's conduction edge less the channel's. By our own rule, the glass's valence edge passes over one filled level for every 20 anions, which in oxides usually puts it 0.2 to 0.7 eV under the highest, and with nitrogen can put it further. Its conduction edge passes over up to as many empty levels that are spread over fewer than ten atoms.", "run_times": ["r²SCAN and HSE06 on the channel's crystal in our DFT code (8 atoms): 8 s on 16 vCPUs (Intel Xeon).", "melt, quench and vibrations of the glass with PET-MAD, 6 runs (99 atoms): 1,450 to 2,124 s each on 4 vCPUs (AMD EPYC).", "r²SCAN relaxation of the glass in our DFT code, 6 runs (99 atoms): 302 to 860 s each on 16 vCPUs (Intel Xeon).", "levels of the glass in our DFT code, once with HSE06 and twice with dielectric-dependent PBE0, 6 runs (99 atoms): 347 to 723 s each on 16 vCPUs (Intel Xeon).", "melt and quench of the insulator on the channel with PET-MAD, 10 runs (273 atoms): 664 to 1,235 s each on 16 vCPUs (AMD EPYC, Intel Xeon).", "r²SCAN relaxation of the stack in our DFT code, 10 runs (369 atoms): 326 to 943 s each on 16 vCPUs (Intel Xeon)."]}